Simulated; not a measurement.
{"formula": "SrNi5Zn7", "space_group": "Imm2", "property": "plasma frequency and Fermi velocity", "method": {"name": "r²SCAN", "program": "The DFT code and BoltzTraP2 26.3.1", "known_error": "In our tests on 28 metals, its plasma frequencies missed the measured ones by 13% in the median and were mostly too high, most of all in the magnets Fe and FeSn, at 1.7 and 2.6 times the measured."}, "notes": ["BoltzTraP2 interpolated the bands from 4508 irreducible k-points. The sums over the Fermi surface are at 300 K, without spin–orbit coupling. The plasma frequency is Drude's, unscreened. All electrons are taken to have one mean free path λ, which isn't calculated. Correlations that make electrons heavier are left out."], "values": {"plasma_frequency_eV": 4.23, "rms_fermi_velocity_1e5_m_per_s": 4.97, "resistivity_times_mean_free_path_1e-16_ohm_m2": 14.4, "lowest_plasma_frequency_eV": 2.76, "highest_plasma_frequency_eV": 5.43, "resistivity_times_mean_free_path_along_best_axis_1e-16_ohm_m2": 9.11, "resistivity_times_mean_free_path_along_worst_axis_1e-16_ohm_m2": 31.0}, "structure": {"cell": {"a": 4.989, "b": 8.546, "c": 8.477}, "sites": [["Sr", "2a", 0, 0, 0], ["Ni", "2b", 0, 0.5, 0.2689], ["Ni", "8e", 0.2483, 0.2509, 0.757], ["Zn", "2a", 0, 0, 0.3489], ["Zn", "2a", 0, 0, 0.661], ["Zn", "2b", 0, 0.5, 0.741], ["Zn", "4d", 0, 0.2769, 0.5031], ["Zn", "4d", 0, 0.3481, 0.0169]], "relaxed_in": "r²SCAN", "starting_structure": "a calculated one from the Alexandria database"}, "ground_state": {"method": "r²SCAN", "program": "dft", "energy_above_hull_meV_per_atom": 58, "magnetic_order": "none"}, "notes_on_the_results": {"notes": ["The plasma frequency is 5.43 eV along c, 4.08 along b and 2.76 along a, with a root mean square of 4.23. On their own k-mesh, these sums have 0.39 states per eV and atom at the Fermi level.", "The resistivity times λ is 9.11 × 10⁻¹⁶ Ω m² along c, 15.1 along b and 31.0 along a, with a harmonic mean of 14.4."]}, "run_times": {"this_property": ["r²SCAN single point with band energies, 13 runs (13 atoms, 256 k-points): from 15 s (bands at 72 k-points) to 5.2 min (bands at 1,127 k-points) on 16 vCPUs, summing to 16 min.", "BoltzTraP2, band interpolation and Boltzmann transport, 4 runs (13 atoms, 7 bands): from 3 s (72 irreducible k-points) to 15 s (1,408 irreducible k-points) on 4 vCPUs (AMD EPYC), summing to 28 s.", "BoltzTraP2, band interpolation and Boltzmann transport (13 atoms, 7 bands, 4,508 irreducible k-points): 65 s on 32 vCPUs (Intel Xeon).", "Together these used 4.9 vCPU-hours."]}}